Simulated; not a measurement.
{"formula": "AgGaSe2", "space_group": "I-42d", "property": "point defect", "of": {"defect": "Ag on Ga's site"}, "method": {"name": "HSE06 supercell at one k-point, with the atoms held where r²SCAN+rVV10 left them after a search in PBEsol, and corrected for its size", "program": "VASP 6.6.1, with our DFT code for the band gap and the permittivities, and pydefect 0.10.1 for the correction"}, "notes": ["Charges from +2 to −4 were calculated, in a supercell of 48 atoms whose images lie 10.9 Å apart. There, at one mean-value k-point, away from Γ, VASP relaxed 22 defect structures with PBEsol, and then, with r²SCAN+rVV10, the best at each charge that the defect held. A relaxation stops, often at its first step in the second functional, once it is predicted to gain under 4 meV more in the first or 8 meV in the second, and that gain is counted. One that runs out of steps may have up to 50 meV left. The size correction (after Kumagai and Oba) uses a static permittivity of 10.4.", "VASP then ran HSE06 on four of the defect's structures and on the perfect cell, with the atoms held. Those are the states that were stable in r²SCAN or might become so, with any other spin that lay lowest in PBEsol but that neither of the two could hold, and the hybrid hasn't tested any other charge. The valence-band top is the perfect cell's highest level, moved by r²SCAN's step from its k-point to the true top, and the gap of 1.4 eV is HSE06's by our DFT code.", "Where Ag has a partly filled d or f shell, its levels are less sure, since its structures and spins come from semilocal functionals, and a hybrid too can misplace such a shell.", "Each charge's spin was chosen at a k-point that splits degenerate levels, and in PBEsol unless another came close there, so a higher one may be the true one. Only the nearest neighbours are listed, so longer bonds may be left out.", "The remaining notes are on the crystal's structure and ground state.", "r²SCAN+rVV10 puts Cu's and Ag's filled d levels too high, so such a compound's gap is typically 0.6 to 1.1 eV too narrow, and can close."], "caution": "Some of these results are doubtful; see the notes after them.", "values": {"host_band_gap_eV": 1.44, "stable_charges": [0, -1, -2], "transition_levels": [{"charges": "0/-1", "above_valence_band_eV": 0.43, "below_conduction_band_eV": 1.01}, {"charges": "-1/-2", "above_valence_band_eV": 0.91, "below_conduction_band_eV": 0.53}]}, "structure": {"cell": {"a": 5.989, "c": 10.916}, "sites": [["Ag", "4a", 0, 0, 0], ["Ga", "4b", 0, 0, 0.5], ["Se", "8d", 0.2813, 0.25, 0.125]], "relaxed_in": "r²SCAN+rVV10", "starting_structure": "a calculated one from the Open Quantum Materials Database"}, "ground_state": {"method": "r²SCAN+rVV10", "program": "our DFT code", "energy_above_hull_meV_per_atom": 0, "magnetic_order": "none"}, "notes_on_the_results": {"notes": ["As the Fermi level rises through the gap, the defect's charge goes from 0 to −1, then −2. (0/−1) lies 0.43 eV above the valence-band top and 1.01 eV below the conduction-band bottom. (−1/−2) lies 0.91 eV above the valence-band top and 0.53 eV below the conduction-band bottom. No positive state was found to be stable in the gap (though the crossing (+1/0) lies only 0.06 eV inside the valence band).", "Counting from the valence-band top, the study from r²SCAN+rVV10's energies, in the same gap, has (0/−1) at 0.59 eV; (−1/−2) at 1.05 eV. Not all of that study's levels are settled.", "At a charge of −2, it has 4 Se at 2.56 to 2.59 Å, where Ga had 4 Se at 2.41 Å. At a charge of −1, with one unpaired electron and 47% of the atoms' spin on two Se and one Ag, it has 4 Se at 2.56 to 2.59 Å, where Ga had 4 Se at 2.41 Å. At a charge of 0, with two unpaired electrons and 52% of the atoms' spin on four Se and one Ag, it has 4 Se at 2.56 Å, where Ga had 4 Se at 2.41 Å.", "In r²SCAN another spin lay about as low at a charge of 0. The hybrid may not have been run with that spin, so such a charge may be more stable than it seems here.", "The remaining notes are on the crystal's structure and ground state.", "The crystal's relaxation began in space group Cc with 8 atoms in the primitive cell, and ended within 0.03 Å of the higher symmetry of space group I-42d.", "An estimate puts this formula's other structure higher. It rests on a stored DFT result in our DFT code's r²SCAN+rVV10."], "on_the_method": {"known_error": "This sort of defect wasn't checked systematically, but donors' levels deeper than 0.1 eV were 0.3 eV from measured ones on average, and anion vacancies' 0.5 eV."}}, "run_times": {"this_property": ["Our DFT code, r²SCAN single point, 2 runs (8 atoms): 10 s (60 k-points) and 26 s (200 k-points) on 4 vCPUs (AMD EPYC).", "Our DFT code, r²SCAN single point with band energies (8 atoms, 120 k-points, bands at 172 k-points): 15 s on 16 vCPUs (AMD EPYC).", "Our DFT code, r²SCAN single point with band energies, 2 runs (8 atoms): 17 s (5×5×5 k-mesh, bands at 4 k-points) and 19 s (120 k-points, bands at 5 k-points) on 4 vCPUs (AMD EPYC).", "Our DFT code, HSE06 single point with band energies (8 atoms, 75 k-points, bands at 3 k-points): 1.8 min on 16 vCPUs (AMD EPYC).", "Our DFT code, r²SCAN DFPT Γ-point phonons, permittivity and Born charges with their ground state (8 atoms, 120 k-points, further k-points of its own for the field's response): 1.8 min on 16 vCPUs (AMD EPYC).", "pydefect, finite-size charge corrections, 33 runs: 2 to 3 s each on 4 vCPUs, summing to 79 s.", "Its runs, timed or not, include those on the perfect crystal, and the semilocal search for the defect's structures."]}}